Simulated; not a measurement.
{"formula": "C10H13NO", "space_group": "P2_1", "property": "effective masses", "method": {"name": "r²SCAN+rVV10 without spin–orbit coupling or phonons, as the bare bands' conductivity masses, averaged over each edge's carriers at 300 K", "program": "The DFT code and BoltzTraP2 26.3.1"}, "notes": ["A carrier's mass is the harmonic mean over directions.", "The distance to the next band is the least at one k-point, among the states within 0.1 eV of the edge.", "Values are capped at 50 mₑ. A heavier mass is only rough, and the interpolation's noise can make it far too light.", "Coordinates of k are in the reciprocal axes of the conventional cell.", "The remaining notes are on the crystal's structure and ground state.", "In a crystal of molecules, the gap in r²SCAN+rVV10 was typically 35 to 45% narrower than by G₀W₀ in our tests."], "caution": "Some of these results are doubtful; see the notes after them.", "values": {"electron_mass_mₑ": 6.2, "electron_masses_by_direction_mₑ": {"along a": 2.9, "along b": 7.9, "normal to the ab plane": "over 50"}, "electron_density_of_states_mass_mₑ": 6.6, "effective_density_of_conduction_states_at_300_K_per_cm3": 4.3e+20, "conduction_bottom_at": "zone-boundary point k = (0.5, 0, −0.5)", "distance_to_the_next_conduction_band_eV": 0.0, "hole_mass_mₑ": 13, "hole_masses_by_direction_mₑ": {"along a": 5.5, "along b": 26, "normal to the ab plane": "over 50"}, "hole_density_of_states_mass_mₑ": 13, "effective_density_of_valence_states_at_300_K_per_cm3": 1.2e+21, "valence_top_at": "zone-boundary point k = (0.5, 0, 0)", "distance_to_the_next_valence_band_eV": 0.0}, "structure": {"cell": {"a": 4.968, "b": 9.931, "c": 9.386, "beta": 105.72}, "sites": [["C", "2a", 0.0309, 0, 0.0855], ["C", "2a", 0.1196, 0.9005, 0.1919], ["C", "2a", 0.1345, 0.0036, 0.9621], ["C", "2a", 0.185, 0.4327, 0.4412], ["C", "2a", 0.2893, 0.6177, 0.6338], ["C", "2a", 0.3168, 0.8053, 0.1763], ["C", "2a", 0.3294, 0.9085, 0.9454], ["C", "2a", 0.3438, 0.5632, 0.4925], ["C", "2a", 0.4221, 0.8104, 0.0526], ["C", "2a", 0.4307, 0.7014, 0.2914], ["H", "2a", 0.0402, 0.9506, 0.5846], ["H", "2a", 0.0402, 0.8989, 0.2887], ["H", "2a", 0.0665, 0.0808, 0.8788], ["H", "2a", 0.0665, 0.6384, 0.6169], ["H", "2a", 0.1185, 0.5752, 0.9013], ["H", "2a", 0.0591, 0.6906, 0.3453], ["H", "2a", 0.2413, 0.3556, 0.5269], ["H", "2a", 0.2312, 0.3943, 0.3413], ["H", "2a", 0.3561, 0.5445, 0.7231], ["H", "2a", 0.4047, 0.711, 0.6681], ["H", "2a", 0.4109, 0.9133, 0.8494], ["H", "2a", 0.4225, 0.2372, 0.9573], ["H", "2a", 0.4323, 0.0462, 0.4897], ["O", "2a", 0.3308, 0.1546, 0.6923], ["N", "2a", 0.2652, 0.6646, 0.3762]], "relaxed_in": "r²SCAN+rVV10", "starting_structure": "a measured one from the Crystallography Open Database"}, "ground_state": {"method": "r²SCAN+rVV10", "program": "dft", "energy_above_hull_meV_per_atom": 112, "magnetic_order": "none"}, "notes_on_the_results": {"notes": ["The conduction band comes within 0.02 eV of its bottom at the zone-boundary point k = (0.5, 0, 0) too.", "Electrons, whose edge lies at the zone-boundary point k = (0.5, 0, −0.5): 2.93 mₑ along a, 7.94 along b and 74 normal to the ab plane, with a harmonic mean of 6.24. Their band comes within 0.02 eV of that edge at the zone-boundary point k = (0.5, 0, 0), where the gap counts as direct. Their density-of-states mass, with all bands and valleys, is 6.60 mₑ. At the edge's own wavevector, the next band lies 0.09 eV higher. Among the states within 0.1 eV of the edge, that vertical distance falls to zero.", "Holes, whose edge lies at the zone-boundary point k = (0.5, 0, 0): 5.50 mₑ along a, 25.9 along b and 88 normal to the ab plane, with a harmonic mean of 12.9. Their density-of-states mass, with all bands and valleys, is 13.5 mₑ. At the edge's own wavevector, the next band lies 0.05 eV lower. Among the states within 0.1 eV of the edge, that vertical distance falls to zero.", "HSE06 puts the valence top at zone-boundary point k = (0.5, 0, −0.5), so the holes' masses may differ from these.", "The remaining notes are on the crystal's structure and ground state.", "Its volume ends 6% smaller than in the measured structure from which it began. The calculation leaves out thermal and zero-point expansion."], "on_the_method": {"known_error": "We have no test on crystals of molecules or on bands as narrow as its electrons' and holes', whose masses depend strongly on the functional, and whose real carriers often hop as small polarons."}}, "run_times": {"this_property": ["r²SCAN+rVV10 single point with band energies, 4 runs (50 atoms, 24 k-points): from 14 s (bands at 52 k-points) to 2.2 min (bands at 320 k-points) on 16 vCPUs, summing to 5.4 min.", "BoltzTraP2, band interpolation and Boltzmann transport (50 atoms, 8 bands, 241 irreducible k-points): 4 s on 4 vCPUs (AMD EPYC).", "Together these used 86 vCPU-minutes."]}}